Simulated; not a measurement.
{"formula": "Ta4NbGe3", "space_group": "I4/mcm", "property": "orbital make-up of the electronic states", "method": {"name": "r²SCAN, with Löwdin's projections of the states", "program": "our DFT code", "known_error": "In our tests on 61 crystals, our DFT code and VASP agreed within 0.05 eV on a centre and 1 point on a share nine times in ten, but another choice of orbitals often changes a share by 10 to 60% of itself, and typically moves a centre by 0.1 eV, or by 0.3 for an early metal's d and 0.7 for a metal's p."}, "notes": ["Our DFT code projects the states on free atoms' orbitals, made orthogonal by Löwdin's method, and our own script averages over energy, so counts and shares are approximate.", "A shell's centre is the mean energy of the middle 80% of its filled states, over all its element's atoms, and its marks are the means around their 10% and 90% points. Its count includes its share of the bonds, so a formally empty shell has one too.", "Energies are from the Fermi level, and states are counted down to −17 eV. A shell may have gaps between its marks, so its centre is a mean and needn't be a level. Weight in a distant band can pull a mark far out, and the centre too.", "Densities of states are of both spins, and are converged to about 5%, except beside narrow peaks and in dips. Those at the Fermi level are averaged over about 0.1 eV, so beside a steep edge they take in its tail.", "The rest of the states lies in shells that aren't named, such as most elements' outer s, or in no orbital, as between the atoms. Most metals' empty p shells aren't projected on, so their neighbours' counts and shares take in part of that weight.", "These states are calculated without spin–orbit coupling, which would split Ta 5d."], "values": {"filled_shells": {"Ta 5d": {"electrons_per_atom": 4.1, "centre_eV": -2.48, "lower_mark_eV": -6.4, "upper_mark_eV": -0.5}, "Nb 4d": {"electrons_per_atom": 4.3, "centre_eV": -2.48, "lower_mark_eV": -5.6, "upper_mark_eV": -0.6}, "Ge 4s": {"electrons_per_atom": 1.2, "centre_eV": -9.82, "lower_mark_eV": -11.9, "upper_mark_eV": -5.6}, "Ge 4p": {"electrons_per_atom": 2.9, "centre_eV": -4.08, "lower_mark_eV": -7.0, "upper_mark_eV": -1.9}}, "states_at_the_fermi_level_per_eV_per_atom": 0.42, "mean_states_per_eV_per_atom_in_ranges_from_the_fermi_level": {"−1.5 to 0 eV": 0.61, "−0.3 to 0 eV": 0.61, "0 to 0.3 eV": 0.34, "0 to 1.5 eV": 0.43}, "shares_at_the_fermi_level_percent": {"Ta 5d": 69, "Nb 4d": 15, "Ge 4p": 8, "Ge 4s": 1, "the rest": 8}, "states_at_the_fermi_level_per_eV_per_atom_of_its_element": {"Ta 5d": 0.58, "Nb 4d": 0.5, "Ge 4s": 0.013, "Ge 4p": 0.09}}, "structure": {"cell": {"a": 10.131, "c": 5.138}, "sites": [["Ta", "16k", 0.0747, 0.2225, 0], ["Nb", "4b", 0, 0.5, 0.25], ["Ge", "4a", 0, 0, 0.25], ["Ge", "8h", 0.1668, 0.6668, 0]], "relaxed_in": "r²SCAN", "starting_structure": "a calculated one, made by putting other elements into a structure from the Materials Project or the Crystallography Open Database and relaxing it with the learned potential PET-OMat"}, "ground_state": {"method": "r²SCAN", "program": "our DFT code", "energy_above_hull_meV_per_atom": 29, "magnetic_order": "none"}, "notes_on_the_results": {"notes": ["Within 1.5 eV of the Fermi level the density of states, per eV and atom and averaged over about 0.1 eV, is highest (0.87) at −1.40 eV. Within 1.5 eV of the Fermi level it is lowest (0.32) at +0.10 eV."]}, "run_times": {"this_property": ["Our DFT code, r²SCAN single point with density of states (16 atoms, 8×8×8 k-mesh, 14×14×14 k-mesh for the density of states): 50 s on 16 vCPUs (AMD EPYC)."]}}